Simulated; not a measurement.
{"formula": "Yb3Os2O10", "space_group": "C2/m", "property": "orbital make-up of the electronic states", "method": {"name": "r²SCAN, with Löwdin's projections of the states", "program": "our DFT code", "known_error": "In our tests on 61 crystals, our DFT code and VASP agreed within 0.05 eV on a centre and 1 point on a share nine times in ten, but another choice of orbitals often changes a share by 10 to 60% of itself, and typically moves a centre by 0.1 eV, or by 0.3 for an early metal's d and 0.7 for a metal's p."}, "notes": ["Our DFT code projects the states on free atoms' orbitals, made orthogonal by Löwdin's method, and our own script averages over energy, so counts and shares are approximate.", "The values leave out spin–orbit coupling.", "The remaining notes are on the crystal's structure and ground state.", "r²SCAN binds trivalent Yb too weakly, by about 0.6 eV for each Yb atom beyond its usual error, and divalent YbCl₂ by 0.4, in our tests against measurement. It also puts Yb's filled 4f levels too high, which narrows the gap of a compound of divalent Yb or closes it.", "r²SCAN can give a metal moments that are too large, or that the real one lacks, and can choose the wrong order."], "caution": "The crystal's structure or ground state is in some doubt; see the notes after the results.", "values": {"filled_shells": null, "shares_at_the_fermi_level_percent": null}, "structure": {"cell": {"a": 7.5, "b": 7.509, "c": 6.785, "beta": 113.96}, "sites": [["Yb", "2a", 0, 0, 0], ["Yb", "4h", 0, 0.2538, 0.5], ["Os", "4i", 0.3679, 0, 0.8211], ["O", "4i", 0.0891, 0, 0.7139], ["O", "4i", 0.3407, 0, 0.0947], ["O", "4i", 0.3361, 0, 0.5245], ["O", "8j", 0.1328, 0.2522, 0.2157]], "relaxed_in": "r²SCAN", "starting_structure": "a guess, made by putting other elements into another crystal's structure, and relaxing or resizing it with learned potentials"}, "ground_state": {"method": "r²SCAN", "program": "our DFT code", "energy_above_hull_meV_per_atom": 47, "magnetic_order": "antiferromagnetic", "kind_of_order_is_decided_in_this_method": false}, "notes_on_the_results": {"notes": ["A run for this analysis departs from the ground state's: a moment differs by 1.64 μB. So one of the two isn't converged, or they are in different states. For that reason its figures, which follow, don't count as the crystal's values. Filled states per atom, of the shells that this analysis covers, with their centre, and in brackets their mean energies around the 10% and the 90% mark: Yb 5d, 1.0 electrons at −4.51 eV (−7.27 to −1.82); Yb 4f, 13.2 electrons at −1.77 eV (−2.71 to −0.93); Os 5d, 5.2 electrons at −5.83 eV (−7.69 to −1.01); O 2p, 4.8 electrons at −3.92 eV (−6.98 to −1.72). Energies are from the Fermi level, and states are counted down to −12 eV. A shell may have gaps between its marks, and a little weight in a distant band can pull either one far out. The d shell of Yb is wide enough to take in part of its neighbours' states, so its count can be too high.", "A run for this analysis departs from the ground state's: a moment differs by 1.64 μB. So one of the two isn't converged, or they are in different states. For that reason its figures, which follow, don't count as the crystal's values. States at the Fermi level, per eV and per atom of each element: Yb 5d 0.058, Yb 4f 2.754, Os 5d 0.738 and O 2p 0.153. So the states there are 2% Yb 5d, 71% Yb 4f, 13% Os 5d, 13% O 2p and 1% in other orbitals. All the states, of both spins, per eV and atom: 0.772 at the Fermi level. Below it they average 0.227 over 0.3 eV and 0.628 over 1.5 eV, and above it 0.776 and 0.357. Within 1.5 eV of the Fermi level, and averaged over about 0.1 eV, that density is highest (1.77) at −0.90 eV, and stays above half of that from −1.13 to −0.78 eV. Unaveraged, it is under 0.002, as in a gap or a very light band, from about +1.27 to +1.47 eV.", "The remaining notes are on the crystal's structure and ground state.", "The magnetic order is undecided, since the lowest states are too close to rank with confidence.", "With an open 4f shell on Yb, the crystal may really have a gap: in our tests r²SCAN left none in NaYbS₂, to which HSE06 gave 2.2 eV.", "The ground state leaves out spin–orbit coupling, which is strong on Os, and can change or remove the moments, and with them the order and any gap.", "A further run with spin–orbit coupling ended with markedly other moments than the ground state's, which may or may not be the coupling's doing."]}, "run_times": {"this_property": ["Our DFT code, r²SCAN single point with density of states (30 atoms, 180 k-points, 900-point k-mesh for the density of states, spin-polarised): 53 min on 16 vCPUs (Intel Xeon).", "Our DFT code, r²SCAN single point with density of states (30 atoms, 648 k-points, 900-point k-mesh for the density of states, spin-polarised): 64 min on 32 vCPUs (Intel Xeon).", "Our DFT code, r²SCAN single point with density of states, with its SCF unconverged (30 atoms, 648 k-points, 900-point k-mesh for the density of states, spin-polarised): 48 min on 16 vCPUs (Intel Xeon).", "Together these used 61 vCPU-hours."]}}